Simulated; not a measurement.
{"formula": "TiPtSn", "space_group": "F-43m", "property": "relaxed structure and ground state", "method": {"name": "r²SCAN+D4", "program": "dft", "in_general": "The crystal is relaxed with density functional theory in a plane-wave PAW code, using r²SCAN+D4, with spin. That is r²SCAN, a meta-GGA functional, with the D4 correction for dispersion forces. DFT starts from a learned potential's guess (PET-MAD or PET-OMat) where that lies near the starting structure, and from the starting structure too where the guess goes far. A few collinear magnetic orders are tried wherever a moment survives, and the relaxation keeps the starting symmetry unless such an order lowers it. All this is at 0 K, for perfectly ordered crystals, without zero-point energy, spin–orbit coupling or a Hubbard U. D4 adds an attraction between pairs of atoms, whose strength goes by their elements, their numbers of neighbours and their estimated charges, and a term for triples. For many elements the pairs' strength can change abruptly with the number of neighbours, which put steps of up to 40 meV per atom in the energies of their measured crystals as we scaled the cells. Such steps turned up with Be, Na, Mg, K, Ca, Cr, Mn, Fe, Co, Ni, Rb, Sr, Tc, Ru, Pd, In, Sn, Cs, Ba, Eu, Re, Os, Tl and Pb, though seldom with some of them. Smaller ones, of up to about 7 meV per atom, also turned up with some of the other elements, most often Mo and W."}, "notes": ["The dispersion term of r²SCAN+D4 can change abruptly with an atom's number of neighbours. As we scaled measured crystals' cells, this put steps of up to 7 meV per atom in the energies of some with Sn. We didn't check this crystal or its elements' references for such a step. One could make its cell and energy wrong."], "structure": {"cell": {"a": 6.174}, "sites": [["Ti", "4a", 0, 0, 0], ["Pt", "4c", 0.25, 0.25, 0.25], ["Sn", "4b", 0.5, 0.5, 0.5]], "relaxed_in": "r²SCAN+D4", "starting_structure": "a measured one from the Crystallography Open Database", "before_relaxation": {"space_group": "F-43m", "cell": {"a": 6.16}, "sites": [["Ti", "4a", 0, 0, 0], ["Pt", "4c", 0.25, 0.25, 0.25], ["Sn", "4b", 0.5, 0.5, 0.5]]}}, "values": {"volume_Å3_per_atom": 19.61, "density_g_per_cm3": 10.21, "formation_energy_eV_per_atom": -0.937, "band_gap_eV": 0.99, "least_direct_gap_eV": 1.68, "magnetic_order": "none"}, "measured": ["Measured at an unlisted temperature: a = 6.160 Å (Palstra et al., Journal of Magnetism and Magnetic Materials 67, 331, 1987; COD 1522660). The relaxed volume is 0.7% larger."], "notes_on_the_results": {"notes": ["Relaxed TiPtSn: space group F-43m, 3 atoms in the primitive cell, 19.61 Å³ per atom, 10.21 g/cm³", "Neighbours: Ti has 4 Pt at 2.67 Å and 6 Sn at 3.09 Å. Pt has 4 Ti at 2.67 Å and 4 Sn at 2.67 Å. Sn has 4 Pt at 2.67 Å and 6 Ti at 3.09 Å.", "Formation energy: −0.937 eV per atom, from ω-Ti (space group P6/mmm; r²SCAN+D4 puts this form 18 meV per atom lower than hcp Ti), fcc Pt (space group Fm-3m) and grey Sn (space group Fd-3m).", "Magnetism: no moments survive from a start with parallel spins.", "Band gap (r²SCAN+D4): 0.99 eV, indirect, from Γ to X. The least direct gap is 1.68 eV, at a point near k = (0.29, 0.29, 0). Here k is in the reciprocal axes of the conventional cell."]}, "run_times": {"this_calculation": ["r²SCAN+D4 single point, 2 runs (3 atoms): 4 s (6×6×6 k-mesh, spin-polarised) and 6 s (9×9×9 k-mesh) on 4 vCPUs (Intel Xeon).", "r²SCAN+D4 relaxation (3 atoms, 7×7×7 k-mesh, 4 steps): 4 s on 4 vCPUs (Intel Xeon).", "r²SCAN+D4 single point with band energies, 2 runs (3 atoms, 6×6×6 k-mesh): 7 s (bands at 46 k-points) and 7 s (bands at 15 k-points) on 4 vCPUs (Intel Xeon).", "Together these used 1.9 vCPU-minutes."]}}